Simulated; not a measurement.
{"material": "amorphous SiO₂/largely crystalline HfO₂ with an oxide layer of 50% La and 50% Pr", "family": "dipole layers between amorphous silica and largely crystalline hafnia", "design": {"dopant": "Pr", "codopant": "La", "share": 50}, "added_cations_1e14_per_cm2": {"La": 3.63, "Pr": 3.63}, "method": "Learned potentials made this structure. NEP89 quenched the two films, and PET-MAD relaxed them, and then, with every mass set to 25 u, melted the middle of the stack at 5000 K, held it at 3200 K for 4.5 ps, cooled it to 1400 K in 9 ps and then to 100 K, and relaxed it. r²SCAN in our DFT code at 500 eV (PAW, Γ point, dipole correction) then relaxed it for up to 12 steps, towards 0.12 eV/Å. Atoms tagged 0 stayed where the potentials put them, and those tagged 2 moved as one body. The undoped stacks' and crystalline oxides' values were calculated beforehand in our DFT code, with the same PAW files. A threshold shift is the vacuum step of a blank, which is the same stack with a layer of HfO₂, less this stack's. The learned potential is poor for open 4f shells, so it melted La in place of Pr, and only the DFT relaxation tells the two apart. There Pr is trivalent, with its 4f electrons held in the core, so their levels are left out of the gap.", "check_against_measurements": "This method missed its check: for six elements, differences between mean shifts were 0.32 V off, where 0.25 was allowed and predicting no change gives 0.44. That supports a large change's direction, and not its size. The other quantities are unchecked. No measured shift was compared for Pr.", "limits": "There is no silicon channel, gate metal or fixed charge, and the layer was put at the interface by hand. The potentials have no explicit long-range electrostatics. PET-MAD's energies favour large dipoles more than r²SCAN's do, so it probably exaggerates differences between layers. The slab's free faces can set its gap. The melt's height is fixed by an assumed volume for each oxide, which the added thickness mostly repeats.", "note": "This is one small glass. Its step scatters from glass to glass by 0.6 to 1.2 V, depending on the layer, so only the mean of many is a prediction. A state's shares are as our DFT code divides it among the atoms, and another division would give other shares.", "caution": "Some of these results are doubtful; see the notes after them.", "zero_of_the_shifts": "The blank only adds HfO₂ to HfO₂, which should shift nothing, yet its vacuum step lies 0.26 ± 0.05 V from that of the stack with no layer, for an unknown cause. So the zero of these shifts is unsure by about that much, and those from the blank were mostly more negative than the measured ones.", "threshold_shift_of_all_cells_V": {"mean": -0.665, "standard_error": 0.074, "cells": 126, "mean_from_the_stack_with_no_layer": -0.4}, "r2SCAN": {"vacuum_step_hafnia_less_silica_eV": -1.952, "slab_gap_eV": 4.22, "highest_filled_state_shares": {"Si": 0.01, "O": 0.95, "Hf": 0.02, "La": 0.01, "Pr": 0.01}, "lowest_empty_state_shares": {"Si": 0.0, "O": 0.4, "Hf": 0.6, "La": 0.0, "Pr": 0.0}, "threshold_shift_V": 0.408, "largest_force_left_eV_per_angstrom": 0.095, "dopants": {"La": {"effective_coordination_number": 5.05, "oxygen_bond_angstrom": 2.414, "share_of_its_oxygens_on_Si": 0.68, "share_of_its_oxygens_on_Hf": 0.32}, "Pr": {"effective_coordination_number": 6.15, "oxygen_bond_angstrom": 2.474, "share_of_its_oxygens_on_Si": 0.38, "share_of_its_oxygens_on_Hf": 0.62}}, "Si_O_Si_bridges": 41, "oxygens_on_one_Si": 14, "O_O_bonds": 0}, "structure_from_the_learned_potentials": {"cell_angstrom": [10.5, 10.5, 29.0], "elements": "Si O Si Si Si O O O O Si O O Si O O O O O Si O O Si O O Si Si O Si O Si O O O O Si O O Si O Si O O O Si Si O Si Si Si O Si O O O Si O O O O O O O O Si O O O O O Si O O Hf O Hf O O O O O O Hf O O O Hf Hf O Hf O O Hf Hf Hf O O Hf O Hf O O Hf Hf Hf O Hf O O O Hf O O Hf Hf Hf O O O O O O Hf O O Hf O O O O O O O O O O Hf O O Hf Hf O O O O O La Pr O O O O La La O Pr Pr O Pr O O La O O O", "tags": "00001001110001000001110011011001110110111000011011000011100110111100100022121212221221212222211121112112212222112212212112211122222111111211111111111111111111111111", "positions_angstrom": [[8.664, 9.329, 6.052], [10.185, 8.838, 5.991], [7.684, 6.596, 5.905], [7.259, 2.282, 8.331], [9.08, 8.814, 10.922], [2.057, 10.131, 5.973], [5.978, 1.662, 7.537], [3.332, 6.409, 11.763], [5.088, 9.008, 12.62], [1.811, 1.787, 8.807], [9.453, 3.037, 5.058], [3.985, 9.291, 7.448], [4.941, 5.082, 6.078], [0.596, 0.647, 8.83], [10.035, 4.465, 7.307], [1.264, 8.725, 8.037], [8.048, 9.364, 7.572], [1.68, 3.224, 8.104], [7.469, 8.053, 8.372], [4.128, 0.81, 11.574], [3.606, 7.342, 9.357], [2.548, 0.653, 11.288], [6.226, 5.941, 5.562], [8.746, 0.332, 5.442], [5.429, 4.738, 9.128], [4.125, 6.195, 10.417], [8.416, 2.32, 7.216], [7.984, 1.126, 11.17], [3.936, 4.588, 9.899], [5.539, 1.998, 5.992], [4.389, 0.881, 5.721], [3.711, 6.693, 14.368], [2.261, 9.856, 10.327], [7.791, 1.481, 9.608], [3.386, 0.126, 6.763], [3.307, 4.108, 13.482], [0.605, 4.931, 9.771], [2.026, 5.938, 5.926], [9.018, 10.39, 11.261], [5.244, 10.129, 11.46], [6.638, 3.678, 8.98], [6.88, 1.986, 5.069], [7.811, 8.13, 5.304], [4.512, 8.522, 8.75], [0.859, 4.606, 8.221], [6.603, 0.495, 11.723], [9.985, 7.739, 13.688], [1.22, 8.806, 6.415], [4.337, 5.202, 14.082], [5.774, 6.008, 10.151], [9.922, 4.499, 5.678], [8.8, 5.603, 5.283], [1.813, 5.718, 7.527], [5.887, 7.891, 8.231], [9.447, 2.846, 13.349], [8.93, 4.277, 13.97], [8.998, 8.004, 12.346], [4.932, 5.23, 7.682], [3.539, 5.602, 5.46], [2.111, 1.98, 10.42], [8.569, 2.394, 11.998], [0.9, 5.006, 5.162], [5.046, 9.512, 9.965], [0.989, 9.616, 9.331], [7.943, 8.215, 9.929], [0.002, 8.676, 10.198], [4.967, 3.49, 5.768], [1.839, 7.519, 5.673], [0.533, 3.034, 13.088], [8.409, 1.913, 5.645], [7.998, 6.759, 7.52], [3.024, 1.074, 8.006], [6.119, 5.161, 22.416], [7.231, 3.411, 22.125], [4.509, 10.45, 19.82], [9.952, 10.409, 21.928], [5.849, 5.301, 13.481], [7.561, 1.662, 23.939], [3.353, 5.141, 20.111], [4.752, 1.659, 23.891], [9.951, 3.404, 21.924], [3.455, 10.408, 23.514], [8.937, 1.81, 14.482], [1.983, 10.408, 22.122], [7.232, 10.414, 22.126], [1.665, 8.518, 18.065], [0.867, 1.658, 22.405], [5.939, 5.139, 20.282], [0.869, 8.659, 22.407], [2.311, 8.66, 23.937], [2.31, 1.661, 23.931], [8.707, 3.409, 23.512], [0.869, 5.157, 22.406], [9.786, 3.604, 19.778], [3.964, 0.272, 15.0], [0.696, 8.644, 20.215], [6.12, 8.663, 22.414], [5.516, 6.316, 17.981], [9.775, 7.035, 19.863], [8.476, 0.495, 18.328], [4.703, 10.412, 21.931], [4.677, 6.732, 19.817], [1.9, 5.156, 18.559], [8.706, 10.411, 23.514], [7.563, 5.16, 23.942], [3.916, 6.646, 16.49], [10.005, 1.66, 23.884], [4.753, 5.16, 23.89], [1.981, 6.909, 22.124], [6.117, 1.662, 22.415], [6.654, 1.567, 16.273], [0.6, 5.209, 20.293], [3.455, 6.908, 23.516], [3.453, 3.409, 23.514], [9.709, 10.198, 19.699], [9.95, 6.908, 21.924], [4.753, 8.658, 23.887], [5.178, 8.206, 15.871], [2.31, 5.158, 23.936], [0.268, 9.972, 17.942], [2.992, 3.507, 18.251], [8.709, 6.909, 23.515], [7.563, 8.665, 23.941], [0.153, 1.683, 20.066], [4.357, 3.37, 19.797], [3.094, 7.05, 18.523], [4.702, 6.909, 21.931], [10.005, 5.157, 23.881], [4.702, 3.409, 21.932], [1.982, 3.41, 22.119], [10.005, 8.654, 23.883], [8.579, 8.575, 19.784], [2.907, 9.899, 18.766], [5.377, 8.611, 20.244], [0.324, 3.832, 18.09], [5.582, 10.215, 15.983], [8.596, 5.464, 19.532], [7.231, 6.912, 22.131], [6.844, 1.612, 18.301], [7.001, 4.916, 18.396], [1.015, 1.411, 15.955], [2.1, 5.535, 16.568], [3.353, 1.651, 20.021], [0.322, 6.868, 18.12], [4.725, 4.856, 15.677], [6.607, 7.674, 13.925], [9.417, 0.054, 15.786], [5.675, 3.385, 18.215], [2.424, 8.283, 16.253], [5.928, 1.563, 20.21], [0.604, 6.587, 13.45], [1.499, 4.936, 11.839], [2.412, 2.052, 14.363], [8.936, 7.186, 14.813], [1.74, 1.577, 18.155], [10.194, 5.427, 15.829], [8.085, 3.108, 18.94], [2.723, 8.826, 13.98], [7.242, 9.652, 15.017], [5.477, 0.044, 18.025], [6.902, 3.605, 15.012], [0.193, 9.092, 14.226], [7.944, 4.884, 16.613], [1.907, 0.42, 12.737]]}, "structure_after_r2SCAN": {"cell_angstrom": [10.5, 10.5, 29.0], "elements": "Si O Si Si Si O O O O Si O O Si O O O O O Si O O Si O O Si Si O Si O Si O O O O Si O O Si O Si O O O Si Si O Si Si Si O Si O O O Si O O O O O O O O Si O O O O O Si O O Hf O Hf O O O O O O Hf O O O Hf Hf O Hf O O Hf Hf Hf O O Hf O Hf O O Hf Hf Hf O Hf O O O Hf O O Hf Hf Hf O O O O O O Hf O O Hf O O O O O O O O O O Hf O O Hf Hf O O O O O La Pr O O O O La La O Pr Pr O Pr O O La O O O", "tags": "00001001110001000001110011011001110110111000011011000011100110111100100022121212221221212222211121112112212222112212212112211122222111111211111111111111111111111111", "positions_angstrom": [[8.664, 9.329, 6.052], [10.185, 8.838, 5.991], [7.684, 6.596, 5.905], [7.259, 2.282, 8.331], [9.033, 8.699, 10.905], [2.057, 10.131, 5.973], [5.978, 1.662, 7.537], [3.076, 6.363, 11.624], [4.976, 8.834, 12.51], [1.798, 1.778, 8.797], [9.453, 3.037, 5.058], [3.985, 9.291, 7.448], [4.941, 5.082, 6.078], [0.573, 0.642, 8.816], [10.035, 4.465, 7.307], [1.264, 8.725, 8.037], [8.048, 9.364, 7.572], [1.68, 3.224, 8.104], [7.469, 8.053, 8.372], [4.004, 0.704, 11.686], [3.565, 7.349, 9.296], [2.44, 0.615, 11.309], [6.226, 5.941, 5.562], [8.746, 0.332, 5.442], [5.386, 4.715, 9.138], [3.964, 6.149, 10.335], [8.416, 2.32, 7.216], [7.886, 0.989, 11.104], [3.851, 4.541, 9.818], [5.539, 1.998, 5.992], [4.389, 0.881, 5.721], [3.16, 6.117, 14.117], [2.223, 9.828, 10.316], [7.736, 1.352, 9.545], [3.386, 0.126, 6.763], [3.166, 3.618, 13.066], [0.537, 4.91, 9.75], [2.026, 5.938, 5.926], [8.874, 10.237, 11.331], [5.137, 10.06, 11.464], [6.621, 3.663, 9.013], [6.88, 1.986, 5.069], [7.811, 8.13, 5.304], [4.512, 8.522, 8.75], [0.859, 4.606, 8.221], [6.478, 0.472, 11.71], [9.803, 7.453, 13.585], [1.22, 8.806, 6.415], [4.024, 4.771, 13.797], [5.643, 5.985, 10.195], [9.922, 4.499, 5.678], [8.8, 5.603, 5.283], [1.813, 5.718, 7.527], [5.887, 7.891, 8.231], [9.168, 2.687, 13.301], [8.435, 4.075, 13.75], [8.885, 7.744, 12.221], [4.932, 5.23, 7.682], [3.539, 5.602, 5.46], [2.068, 1.96, 10.423], [8.557, 2.262, 11.838], [0.9, 5.006, 5.162], [5.0, 9.547, 9.932], [0.956, 9.608, 9.321], [7.889, 8.149, 9.919], [-0.044, 8.664, 10.177], [4.967, 3.49, 5.768], [1.839, 7.519, 5.673], [0.254, 3.018, 13.37], [8.409, 1.913, 5.645], [7.998, 6.759, 7.52], [3.024, 1.074, 8.006], [5.505, 4.515, 22.069], [6.616, 2.765, 21.779], [4.0, 9.815, 19.462], [9.338, 9.763, 21.581], [5.54, 5.027, 13.28], [6.947, 1.016, 23.593], [2.8, 4.488, 19.743], [4.138, 1.013, 23.545], [9.337, 2.758, 21.577], [2.84, 9.762, 23.168], [8.577, 1.61, 14.361], [1.368, 9.762, 21.776], [6.618, 9.767, 21.779], [1.143, 7.902, 17.712], [0.253, 1.012, 22.058], [5.357, 4.505, 19.949], [0.255, 8.012, 22.061], [1.696, 8.014, 23.591], [1.696, 1.015, 23.584], [8.093, 2.763, 23.166], [0.255, 4.511, 22.059], [9.238, 2.989, 19.438], [3.558, -0.204, 14.804], [0.121, 8.003, 19.876], [5.506, 8.017, 22.067], [5.002, 5.771, 17.672], [9.244, 6.391, 19.501], [7.962, -0.082, 17.984], [4.089, 9.765, 21.585], [4.109, 6.108, 19.48], [1.39, 4.486, 18.196], [8.092, 9.765, 23.168], [6.949, 4.514, 23.595], [3.448, 6.123, 16.173], [9.39, 1.014, 23.537], [4.139, 4.514, 23.544], [1.367, 6.262, 21.777], [5.502, 1.016, 22.068], [6.162, 1.056, 15.955], [0.055, 4.589, 19.951], [2.841, 6.262, 23.169], [2.838, 2.762, 23.168], [9.125, 9.544, 19.342], [9.336, 6.262, 21.577], [4.139, 8.012, 23.541], [4.723, 7.68, 15.445], [1.696, 4.512, 23.59], [-0.268, 9.357, 17.609], [2.491, 2.833, 17.87], [8.095, 6.263, 23.169], [6.949, 8.019, 23.594], [-0.42, 1.037, 19.78], [3.834, 2.741, 19.432], [2.538, 6.443, 18.217], [4.088, 6.263, 21.584], [9.391, 4.511, 23.534], [4.088, 2.763, 21.586], [1.368, 2.764, 21.772], [9.391, 8.008, 23.537], [8.024, 7.915, 19.385], [2.371, 9.27, 18.468], [4.829, 7.977, 19.922], [-0.18, 3.17, 17.792], [5.202, 9.66, 15.664], [8.037, 4.828, 19.284], [6.617, 6.266, 21.784], [6.322, 1.036, 17.96], [6.479, 4.34, 18.087], [0.622, 0.894, 15.781], [1.658, 4.914, 16.239], [2.851, 1.016, 19.707], [-0.199, 6.227, 17.752], [4.308, 4.304, 15.374], [6.461, 7.253, 13.594], [9.074, -0.342, 15.506], [5.161, 2.808, 17.866], [1.988, 7.721, 15.956], [5.396, 0.946, 19.867], [0.353, 6.252, 13.372], [1.38, 4.684, 11.798], [2.154, 1.791, 14.46], [8.723, 6.954, 14.697], [1.178, 0.917, 17.996], [9.789, 4.993, 15.505], [7.562, 2.52, 18.562], [2.49, 8.44, 13.724], [6.934, 9.177, 14.79], [5.006, -0.581, 17.69], [6.492, 3.133, 14.737], [0.02, 8.82, 14.04], [7.475, 4.423, 16.361], [1.662, 0.352, 12.674]]}, "notes_on_the_results": {"known_limit": "Where our DFT code holds a lanthanide's 4f shell in the core, it uses pslibrary's PAW files with an added f projector. That projector was set by agreement with VASP, so a repeat in VASP isn't wholly independent. "}, "run_times": ["melt and quench of 2 cells with the learned potential PET-MAD, 64 runs (164 atoms): 2,612 to 6,873 s each on 4 vCPUs (AMD EPYC, Intel Xeon).", "r²SCAN relaxation in our DFT code, 126 runs (164 atoms): 172 to 1,145 s each on 16 vCPUs (AMD EPYC, Intel Xeon).", "HSE06 single point in our DFT code, 4 runs (164 atoms): 485 to 807 s each on 16 vCPUs (AMD EPYC, Intel Xeon)."]}